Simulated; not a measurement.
{"formula": "V5WMn4", "space_group": "P4/mmm", "property": "Bader charges", "method": {"name": "r²SCAN, with Bader's analysis of the density", "program": "our DFT code", "known_error": "In our tests on over 100 crystals, our DFT code's and VASP's mean charges of an element differed by 0.01 e in the median, and by about 0.3 e at most, in perchlorates, where our DFT code's match a calculation with all the electrons."}, "notes": ["Sites are numbered by element in the order of the structure's list, and are given only where an element's atoms differ by 0.05 e or more.", "A Bader charge is not an oxidation state: in a salt it's usually smaller, and in an alloy it also counts how the atoms share the space.", "Our own script averages the atoms' charges, and gives any maximum of the density on a bond between two like atoms of a non-metal or metalloid to those atoms.", "Electrons between the atoms, as in an electride, count as an atom's unless the density has a maximum there.", "The values leave out spin–orbit coupling.", "The remaining notes are on the crystal's structure and ground state.", "r²SCAN can give a metal moments that are too large, or that the real one lacks, and can choose the wrong order.", "r²SCAN's large moments on V made several metals' volumes over 5% too large in our tests."], "structure": {"cell": {"a": 3.005, "c": 14.943}, "sites": [["V", "1a", 0, 0, 0], ["V", "2g", 0, 0, 0.1985], ["V", "2g", 0, 0, 0.3967], ["W", "1d", 0.5, 0.5, 0.5], ["Mn", "2h", 0.5, 0.5, 0.0988], ["Mn", "2h", 0.5, 0.5, 0.2953]], "relaxed_in": "r²SCAN", "starting_structure": "a calculated one from the Alexandria database"}, "values": {"mean_charges_e": {"V": 0.62, "W": -0.87, "Mn": -0.56}, "charges_of_unlike_sites_e": {"V1": 0.59, "V2": 0.59, "V3": 0.68}, "mean_basin_volumes_Å3": {"V": 11.3, "W": 18.8, "Mn": 14.9}}, "ground_state": {"method": "r²SCAN", "program": "our DFT code", "energy_above_hull_meV_per_atom": 18, "magnetic_order": "antiferromagnetic"}, "run_times": {"this_property": ["Our DFT code, r²SCAN single point with Bader charges (20 atoms, 324 k-points, spin-polarised): 1.9 min on 16 vCPUs (AMD EPYC)."]}}